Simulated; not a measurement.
{"property": "core-level binding energies and their shifts (XPS)", "surface": "bare Ru(0001)", "species": "What this step leaves on the surface.", "step": "Dissociative adsorption, on bare Ru(0001): NH₃ dissociates at a bond to H", "equation": "NH₃ → NH₂* + H*", "notation": "A star marks what is bound to the surface.", "molecules": ["NH₃, ammonia"], "structure_from": "r²SCAN+rVV10 in our DFT code relaxed it, after a search with a learned potential. In that functional the step's energy is -1.50 eV, where a negative one is downhill. That doesn't show that the step occurs, and the product may have lower forms.", "series": ["Core levels after a step on several surfaces: NH₃ dissociates at a bond to H, changing the surface", "Core levels after a step on bare Ru(0001): HY dissociates at a bond to H, changing the molecule HY"], "slab": "The slab was cut from the bulk crystal, with 4 atomic layers. The lowest 2 are held at the bulk's places. Here its cell has 64 Ru, N and 3 H in all, on 1.01 nm², which makes 0.99 of the added species per nm².", "definition": "A binding energy is the energy that takes one electron out of that atom's core shell, with the other electrons relaxed and the nuclei held, as in the main line of an X-ray photoelectron spectrum (XPS). It counts from the Fermi level. For a shift from a gas, the clean face's work function is added. A shift is this line less the other, so that a positive one is a higher binding energy. Its initial-state part is the change in the depth of the shell's Kohn–Sham level without a hole, and its final-state part is the rest, which is negative where the hole is better screened. Satellites, multiplets and vibrations are left out.", "method": "Plane-wave PAW DFT in VASP 6.6.1, in r²SCAN, RPBE and PBEsol, all on that one structure, with a cutoff of 450 eV, real-space projectors, Gaussian smearing of 0.15 eV, a shifted 3×3 mesh, and the Coulomb kernel cut off across the vacuum. The PAW files are Ru, N_GW and H. Each energy is the difference of two self-consistent total energies, with and without the hole (ΔSCF). The hole is spherical and has no spin, and the rest of the core is frozen. The runs have no spin. The electron goes to the Fermi level. Our own classical correction, for a charge and its mirror image with the calculated dipole, takes out the repulsion of the hole's periodic images. Charges are Bader's, from critic2, and count the hole's own. They're only a rough guide to a shift, since a hole makes its atom's basin swell, and the border between two atoms of one element moves easily. So a species' gain of Bader electrons overstates what the hole draws from the slab, most of all where its atom is bonded to the surface. A bond here is a distance within about 0.4 Å of the sum of two covalent radii.", "scale": "The calculation gives only differences, so each functional is made to match one measured line of each element, which no shift depends on: N 1s at 405.52 eV in NH3 gas (as given by Jana and Herbert, 2023); Ru 3d5/2 at 280 eV from the Fermi level in ruthenium (as given by the X-Ray Data Booklet).", "known_errors": "Our lab check was on faces of metals, clean and with atoms or small molecules. r²SCAN missed 19 measured shifts of the substrate's own top atoms by 0.07 eV on average, or 20% of their mean size (RPBE by 0.06 eV and PBEsol by 0.06 eV), and by 0.1 at most, and had the right sign in 15 of the 15 of 0.2 eV or more. It missed 34 binding energies by 0.20 eV on average, or 0.05% (RPBE by 0.26 eV and PBEsol by 0.27 eV), and by 0.7 at most. In a change of those from one species or surface to another it missed by 0.29 eV, or 23% of the changes' mean size. That met our own marks. On the molecules by which we chose the PAW files, r²SCAN's shifts differed on average from those of all-electron PySCF, whose whole core relaxes, by 0.04 eV for N (1%; 8 molecules; 0.02 eV in the final-state part alone) and 0.34 eV for Ru (5%; 3 molecules; 0.07 eV in the final-state part alone). In tests on Al, Cu or Ru, a line moved by 0.02 eV on average and 0.07 at most with the holes twice as far apart, at the same coverage (6 holes, in PBEsol); by 0.01 eV on average and 0.02 at most with a finer k-mesh (6 holes, in PBEsol); by 0.04 eV on average and 0.14 at most with a cutoff of 600 eV and exact projectors (6 holes, in r²SCAN). At the top of a tall species the holes' distance moved one by 0.11 eV. No thicker slab of a metal was tested. No shift of a surface species from a free molecule was checked against measurements, and such a one also has the error of the face's vacuum level. The lines are for this coverage, and include the field of the species in the other cells. In three PBEsol tests outside metals, a quarter of the coverage moved a line by 0.14 to 0.37 eV, or 14 to 27% of the species' change to the vacuum level. A line also depends on its structure: bonds 0.02 Å shorter moved one molecule's Hf 4f by 0.22 eV.", "substrate": {"about": "Its own lines are of a hole in a supercell of 96 atoms of the bulk crystal, at the slab's calculated lattice. The scales' crystals have lattices of their own, so even a pure metal's line can differ a little from the one that sets its scale.", "binding_energy_eV": {"Ru 3d5/2": {"r²SCAN": 279.99, "RPBE": 280.0, "PBEsol": 279.99}}, "clean_face's_work_function_eV": {"r²SCAN": 5.05, "RPBE": 4.87, "PBEsol": 5.17}, "work_function_with_the_species_in_r²SCAN_eV": 4.6}, "lines": [{"line": "N 1s", "atom": "N1", "which_is": "N in NH2, bonded to 2 H, and to 2 Ru of the surface", "atoms_like_it_with_itself": 1, "bond_lengths_ang": {"H": [1.02, 1.02], "surface Ru": [2.09, 2.11]}, "height_over_the_clean_face's_outermost_heavy_atom_ang": 1.7, "binding_energy_eV": {"r²SCAN": 398.01, "RPBE": 398.08, "PBEsol": 398.15}, "shifts": [{"from": "free NH3's N bonded to 3 H", "eV": {"r²SCAN": -2.47, "RPBE": -2.58, "PBEsol": -2.19}, "initial-state_part_in_r²SCAN_eV": 2.2, "final-state_part_in_r²SCAN_eV": -4.67}], "in_r²SCAN": {"bader_charge_without_and_with_the_hole_e": [-1.16, -1.25], "species'_gain_of_bader_electrons_with_the_hole": 0.62, "correction_for_the_hole's_images_already_included_eV": -0.01}}, {"line": "Ru 3d5/2", "atom": "Ru2", "which_is": "surface Ru bonded to H and 9 Ru, and to N of the species", "atoms_like_it_with_itself": 1, "bond_lengths_ang": {"H": [1.86], "Ru": "2.61 to 2.77", "species N": [2.11]}, "height_over_the_clean_face's_outermost_heavy_atom_ang": 0.1, "binding_energy_eV": {"r²SCAN": 279.87, "RPBE": 279.88, "PBEsol": 279.89}, "shifts": [{"from": "the substrate's own line", "eV": {"r²SCAN": -0.12, "RPBE": -0.11, "PBEsol": -0.1}, "initial-state_part_in_r²SCAN_eV": -0.08, "final-state_part_in_r²SCAN_eV": -0.04}], "in_r²SCAN": {"bader_charge_without_and_with_the_hole_e": [0.21, -0.09], "correction_for_the_hole's_images_already_included_eV": 0.0}}, {"line": "Ru 3d5/2", "atom": "Ru3", "which_is": "surface Ru bonded to H and 9 Ru", "atoms_like_it_with_itself": 2, "bond_lengths_ang": {"H": [1.91], "Ru": "2.58 to 2.76"}, "height_over_the_clean_face's_outermost_heavy_atom_ang": 0.0, "binding_energy_eV": {"r²SCAN": 279.66, "RPBE": 279.66, "PBEsol": 279.67}, "shifts": [{"from": "the substrate's own line", "eV": {"r²SCAN": -0.34, "RPBE": -0.33, "PBEsol": -0.32}, "initial-state_part_in_r²SCAN_eV": -0.26, "final-state_part_in_r²SCAN_eV": -0.08}], "in_r²SCAN": {"bader_charge_without_and_with_the_hole_e": [0.01, -0.27], "correction_for_the_hole's_images_already_included_eV": 0.0}}, {"line": "Ru 3d5/2", "atom": "Ru4", "which_is": "surface Ru bonded to 9 Ru, and to N of the species", "atoms_like_it_with_itself": 1, "bond_lengths_ang": {"Ru": "2.61 to 2.74", "species N": [2.09]}, "height_over_the_clean_face's_outermost_heavy_atom_ang": 0.1, "binding_energy_eV": {"r²SCAN": 279.87, "RPBE": 279.87, "PBEsol": 279.88}, "shifts": [{"from": "the substrate's own line", "eV": {"r²SCAN": -0.13, "RPBE": -0.13, "PBEsol": -0.11}, "initial-state_part_in_r²SCAN_eV": -0.08, "final-state_part_in_r²SCAN_eV": -0.05}], "in_r²SCAN": {"bader_charge_without_and_with_the_hole_e": [0.14, -0.15], "correction_for_the_hole's_images_already_included_eV": 0.0}}], "agreement_of_the_functionals": {"shifts_whose_sign_they_agree_on": 4, "shifts_whose_sign_they_disagree_on": 0, "their_mean_span": "0.11 eV, or 14% of the shifts' mean size"}, "clean_face's_top_atoms'_binding_energies_in_r²SCAN_eV": ["Ru bonded to 9 Ru, 0.0 Å deep: 279.65", "Ru bonded to 12 Ru, 2.0 Å deep: 280.16"], "structure": {"about": "In Å, with z along the outward normal. The atoms with lines are numbered, and the rest of the species and the slab's nearest atoms follow.", "cell_ang": [[10.788, 0.0, 0.0], [-5.394, 9.343, 0.0], [0.0, 0.0, 19.0]], "atoms": ["N1 0.00 0.00 0.00", "Ru2 -0.64 -1.20 -1.62", "Ru3 -3.41 -1.24 -1.71", "Ru4 0.65 1.07 -1.67", "H 0.72 -0.39 0.60", "H -0.72 0.40 0.60", "H -2.01 -2.02 -0.65", "Ru -4.72 -0.46 -3.78", "Ru -3.37 -2.80 -3.77", "Ru -2.02 -0.48 -3.77", "Ru 0.67 -0.46 -3.79", "Ru -0.66 1.88 -3.78", "Ru 2.02 1.88 -3.78", "Ru -6.06 -1.25 -1.73", "Ru -4.73 1.09 -1.73", "Ru -0.68 -2.80 -3.78", "Ru -4.73 -3.58 -1.73", "Ru 2.06 -1.28 -1.75", "Ru -2.07 1.13 -1.76", "Ru -0.68 3.44 -1.73", "Ru 0.69 -3.59 -1.73", "Ru 3.38 1.10 -1.73", "Ru 2.02 3.44 -1.73", "Ru -2.03 -3.60 -1.71"]}, "run_times": ["the ground state of a slab in VASP, in PBEsol and then RPBE and then r²SCAN (68 atoms): 1,863 s on 16 vCPUs (AMD EPYC).", "a core hole of a slab in VASP, in PBEsol and then RPBE and then r²SCAN, 4 runs (68 atoms): 1,313 to 2,477 s each on 16 vCPUs (AMD EPYC, Intel Xeon)."]}